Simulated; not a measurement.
{"formula": "BaCa2Bi2", "space_group": "P-3m1", "property": "infrared spectrum", "method": {"name": "r²SCAN+rVV10, from the harmonic vibrations at Γ and the Born charges, with the response to a field in r²SCAN", "program": "dft", "known_error": "In our tests of r²SCAN on 200 measured infrared and Raman lines of 41 crystals, half of the frequencies were within 1.6% and nine in ten within 7%, soft ones worst, but no intensity was compared with a measurement."}, "notes": ["By symmetry, the optical modes are 2A1g + 2Eg, seen in Raman spectra alone; and 2A2u + 2Eu, seen in infrared spectra alone.", "Only a few kinds of bond are examined in naming a mode's motion, so it may also stretch others.", "The lines are at their harmonic, transverse frequencies. Stability away from Γ wasn't calculated. Intensities are areas, averaged over directions and for a mole of the formula as it's written. A relative one has the largest as 100, and is null where symmetry forbids the line. Brackets give the direction of the field that is absorbed. Only the main shares of the kinetic energy are given.", "The values leave out spin–orbit coupling.", "The remaining notes are on the crystal's structure and ground state.", "Without spin–orbit coupling, the gap in r²SCAN+rVV10 of a compound of Pb, Bi or Po can be far wider than the real one, as it is in PbTe and Bi₂Te₃.", "With spin–orbit coupling a gap in r²SCAN+rVV10 is usually too narrow, so it needn't be nearer the real one than the gap without."], "values": {"infrared_active_lines": 4, "strongest_line_cm-1": 159, "its_intensity_km_per_mol": 398, "total_intensity_km_per_mol": 799, "highest_polar_longitudinal_frequency_cm-1": 180, "lines": [{"frequency_cm-1": 56, "symmetry": "Eg", "relative_intensity": null, "raman_active": true, "kinetic_energy": "Bi 92%"}, {"frequency_cm-1": 72, "symmetry": "Eu (⊥ c)", "relative_intensity": 32, "raman_active": false, "kinetic_energy": "Ba 78%, Bi 19%"}, {"frequency_cm-1": 76, "symmetry": "A1g", "relative_intensity": null, "raman_active": true, "kinetic_energy": "Bi 100%"}, {"frequency_cm-1": 87, "symmetry": "A2u (∥ c)", "relative_intensity": 35, "raman_active": false, "kinetic_energy": "Ba 69%, Bi 29%"}, {"frequency_cm-1": 159, "symmetry": "A2u (∥ c)", "relative_intensity": 34, "raman_active": false, "kinetic_energy": "Ca 85%", "motion": "stretches Ca–Bi"}, {"frequency_cm-1": 159, "symmetry": "Eu (⊥ c)", "relative_intensity": 100, "raman_active": false, "kinetic_energy": "Ca 85%, Bi 15%", "motion": "stretches Ca–Bi"}, {"frequency_cm-1": 161, "symmetry": "A1g", "relative_intensity": null, "raman_active": true, "kinetic_energy": "Ca 100%", "motion": "stretches Ca–Bi"}, {"frequency_cm-1": 176, "symmetry": "Eg", "relative_intensity": null, "raman_active": true, "kinetic_energy": "Ca 92%", "motion": "stretches Ca–Bi"}]}, "structure": {"cell": {"a": 5.243, "c": 8.428}, "sites": [["Ba", "1a", 0, 0, 0], ["Ca", "2d", "1/3", "2/3", 0.3631], ["Bi", "2d", "1/3", "2/3", 0.7525]], "relaxed_in": "r²SCAN+rVV10", "starting_structure": "a calculated one from the Open Quantum Materials Database"}, "ground_state": {"method": "r²SCAN+rVV10", "program": "dft", "energy_above_hull_meV_per_atom": 0, "magnetic_order": "none"}, "notes_on_the_results": {"notes": ["The Born charges, as means over directions and each element's atoms, are 2.45 for Ba, 1.72 for Ca and −2.94 for Bi."]}, "run_times": {"this_property": ["r²SCAN+rVV10 finite-difference Γ-point phonons with their ground state (5 atoms, 100 k-points): 18 s on 16 vCPUs (AMD EPYC).", "r²SCAN DFPT permittivity and Born charges with their ground state (5 atoms, 100 k-points, 245-point k-mesh for the density and further k-points of its own for the field's response): 84 s on 4 vCPUs (AMD EPYC).", "Together these used 10 vCPU-minutes."]}}